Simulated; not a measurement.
{"formula": "MgZrPt2", "space_group": "Fm-3m", "property": "orbital make-up of the electronic states", "method": {"name": "r²SCAN, with Löwdin's projections of the states", "program": "our DFT code", "known_error": "In our tests on 61 crystals, our DFT code and VASP agreed within 0.05 eV on a centre and 1 point on a share nine times in ten, but another choice of orbitals often changes a share by 10 to 60% of itself, and typically moves a centre by 0.1 eV, or by 0.3 for an early metal's d and 0.7 for a metal's p."}, "notes": ["Our DFT code projects the states on free atoms' orbitals, made orthogonal by Löwdin's method, and our own script averages over energy, so counts and shares are approximate.", "A shell's centre is the mean energy of the middle 80% of its filled states, over all its element's atoms, and its marks are the means around their 10% and 90% points. Its count includes its share of the bonds, so a formally empty shell has one too.", "Energies are from the Fermi level, and states are counted down to −12 eV, or −17 for Zr 4d. A shell may have gaps between its marks, so its centre is a mean and needn't be a level. Weight in a distant band can pull a mark far out, and the centre too.", "Densities of states are of both spins, and are converged to about 5%, except beside narrow peaks and in dips. Those at the Fermi level are averaged over about 0.1 eV, so beside a steep edge they take in its tail.", "The rest of the states lies in shells that aren't named, such as most elements' outer s, or in no orbital, as between the atoms. Most metals' empty p shells aren't projected on, so their neighbours' counts and shares take in part of that weight.", "These states are calculated without spin–orbit coupling, which would split Pt 5d."], "values": {"filled_shells": {"Zr 4d": {"electrons_per_atom": 3.1, "centre_eV": -3.32, "lower_mark_eV": -5.6, "upper_mark_eV": -0.4}, "Pt 5d": {"electrons_per_atom": 9.1, "centre_eV": -3.73, "lower_mark_eV": -5.1, "upper_mark_eV": -2.1}}, "states_at_the_fermi_level_per_eV_per_atom": 0.5, "mean_states_per_eV_per_atom_in_ranges_from_the_fermi_level": {"−1.5 to 0 eV": 0.43, "−0.3 to 0 eV": 0.5, "0 to 0.3 eV": 0.49, "0 to 1.5 eV": 0.49}, "shares_at_the_fermi_level_percent": {"Zr 4d": 39, "Pt 5d": 30, "the rest": 30}, "states_at_the_fermi_level_per_eV_per_atom_of_its_element": {"Zr 4d": 0.78, "Pt 5d": 0.3}}, "structure": {"cell": {"a": 6.518}, "sites": [["Mg", "4a", 0, 0, 0], ["Zr", "4b", 0.5, 0.5, 0.5], ["Pt", "8c", 0.25, 0.25, 0.25]], "relaxed_in": "r²SCAN", "starting_structure": "a calculated one from the Alexandria database"}, "ground_state": {"method": "r²SCAN", "program": "our DFT code", "energy_above_hull_meV_per_atom": 26, "magnetic_order": "none"}, "notes_on_the_results": {"notes": ["Within 1.5 eV of the Fermi level the density of states, per eV and atom and averaged over about 0.1 eV, is highest (0.67) at −0.80 eV. Within 1.5 eV of the Fermi level it is lowest (0.21) at −1.10 eV."]}, "run_times": {"this_property": ["Our DFT code, r²SCAN single point with density of states (4 atoms, 10×10×10 k-mesh, 18×18×18 k-mesh for the density of states): 12 s on 4 vCPUs (AMD EPYC)."]}}